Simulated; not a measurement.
{"formula": "YAgSn", "space_group": "P6_3mc", "property": "Bader charges", "method": {"name": "r²SCAN, with Bader's analysis of the density", "program": "our DFT code", "known_error": "In our tests on over 100 crystals, our DFT code's and VASP's mean charges of an element differed by 0.01 e in the median, and by about 0.3 e at most, in perchlorates, where our DFT code's match a calculation with all the electrons."}, "notes": ["A Bader charge is not an oxidation state: in a salt it's usually smaller, and in an alloy it also counts how the atoms share the space.", "Our own script averages the atoms' charges, and gives any maximum of the density on a bond between two like atoms of a non-metal or metalloid to those atoms.", "Electrons between the atoms, as in an electride, count as an atom's unless the density has a maximum there.", "The values leave out spin–orbit coupling."], "caution": "The crystal's structure or ground state is in some doubt; see the notes after the results.", "values": {"mean_charges_e": {"Y": 1.66, "Ag": -0.8, "Sn": -0.85}, "mean_basin_volumes_Å3": {"Y": 16.9, "Ag": 24.2, "Sn": 30.2}}, "structure": {"cell": {"a": 4.705, "c": 7.446}, "sites": [["Y", "2a", 0, 0, 0], ["Ag", "2b", "1/3", "2/3", 0.186], ["Sn", "2b", "1/3", "2/3", 0.7809]], "relaxed_in": "r²SCAN", "starting_structure": "a calculated one from the Materials Project"}, "ground_state": {"method": "r²SCAN", "program": "our DFT code", "energy_above_hull_meV_per_atom": 0, "magnetic_order": "none"}, "notes_on_the_results": {"notes": ["The remaining notes are on the crystal's structure and ground state.", "Learned potentials relaxed some other structures of this formula and put them higher, and DFT didn't calculate them, so one may still be lower."]}, "run_times": {"this_property": ["Our DFT code, r²SCAN single point with Bader charges (6 atoms, 847 k-points): 18 s on 4 vCPUs (Intel Xeon)."]}}